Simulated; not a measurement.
{"property": "capture of carriers at a defect's level", "host": "wurtzite GaN", "formula": "GaN", "space_group": "P6_3mc", "defect": "an interstitial N next to an interstitial N", "symbol": "N_i–N_i", "level": "(+1/0)", "method": "Every value is calculated by DFT, and not measured, in our plane-wave PAW DFT code. Each is under its method's name: the screened hybrid HSE06; DD-r²SCAN, which is r²SCAN with a share of 1/ε∞ = 0.184 of unscreened exact exchange; the middle-range hybrid HISS; or plain r²SCAN, whose gap is too narrow. The cell has 156 sites, on r²SCAN's lattice, with one mean-value k-point and smooth cutoffs centred on 480 eV (HSE06 and HISS) and 510 eV (DD-r²SCAN and r²SCAN). Each charge's start came from a search of many sites, shapes and spins in r²SCAN and HSE06, on an earlier build. HSE06 relaxed those starts. To find two states that a downhill path joins, one charge's structure is then given the other charge and relaxed. Each method relaxed both states at those spins, and followed each along the line through the minima, with closed shells kept unpolarised. Lower electronic states were searched for at both minima's structures, and not at the other points. The points take a looser SCF tolerance than the default, which moved a test's energy by under 0.2 meV. Where the carrier leaves its orbital on the defect, the difference of the two curves is extended as a straight line. Levels have Kumagai and Oba's correction (Phys. Rev. B 89, 195205), and count from that method's own band edges. The ions beyond the cell are added, as a second vibration that a point charge displaces, to the relaxation energies, Huang–Rhys factors, light, barriers and cross-sections. Cross-sections follow Alkauskas, Yan and Van de Walle (Phys. Rev. B 90, 075202), on each method's anharmonic curves. All take HSE06's electron–phonon coupling with the bands within 26 meV of the edge, uncorrected for the cell's charge, and a point charge's Sommerfeld factor at HSE06's harmonic mean mass. That analysis is by our own code. There is no spin–orbit coupling, dispersion term, vibrational entropy or narrowing of the gap by vibrations.", "lab_check": {"result": "This kind missed most of the marks that were set before it was compared with measurements. Only its levels passed. The figures are HSE06's, mostly for Si, Ge and GaN, and no gate oxide or silicon nitride was checked.", "levels": "Passed in HSE06 and DD-r²SCAN, and missed in the other two. 55 of 57 were found, and missed by 0.13 eV on average (10% of the gap), and by up to 0.67. DD-r²SCAN's missed by 0.13, HISS's by 0.18 and r²SCAN's by 0.28. Differences within a host missed by 0.14 eV, which is 90% of their mean size, though those over 0.2 eV had the right sign in 93% of pairs. The only three in oxides (Ga₂O₃ and ZnO) were all about 0.4 eV too shallow (34 to 71% of their depth). HSE06's gaps of GaN and AlN are 8% too narrow, and the other hybrids' 5 to 16% too wide. Oxides' gaps may be further off.", "relaxation_energies": "Missed. 20 were too large by 0.17 eV on average (53% of the measured mean), as an offset and not a factor, and the other hybrids' were larger still. In GaN about 0.07 eV of that comes from how the measured ones are defined. Changes within a host were good to 28%, and those over 0.1 eV had the right sign in 96% of pairs. Ten phonon energies were 37% too low, largely as they leave out the ions beyond the cell.", "light": "Missed. All 16 energies were too low, by 0.45 eV on average (17%; DD-r²SCAN's missed by 12% and HISS's by 11%) and by up to 1.3 in ZnO, though changes over 0.2 eV within a host all had the right sign. Ten widths in GaN were within 11% on average, but their order was unreliable.", "cross_sections": "Missed badly. 30 of 44 got a value. The 16 that release under three times their relaxation energy were off by a median factor of 10, and by up to 10⁵. The other 14 were off by a median factor of about 6,000, and by up to 10¹⁰ or more, nearly all too low, as were all 7 at attractive centres.", "barriers": "Missed. The cross-sections' own had a value for only 11, which missed by 0.02 eV on average, or as much as their size. Of the 16 classical barriers on the curves, 8 were under 0.1 eV, and the rest were 0.12 to 2.3 eV. So a high barrier or a small cross-section here doesn't show that the real capture is slow."}, "known_error": "A random sample, of 69 levels of 25 defects, was repeated in HSE06 in a cell about twice as large, at one k-point. In gaps over 2 eV the levels moved by 0.3% of the gap on average, the relaxation energies by 1.5% of their mean and the barriers by 5% of theirs. In narrower gaps those were 1.3%, 7% and 27%, the last mostly in a few cases. Cross-sections typically moved under twofold, but at worst by over 10⁵ (in Ge). By the later, fuller set of those repeats, about one in nine distances between the minima, and one in seven Huang–Rhys factors, moved by 10% or more. Searching 26 crossings in all coordinates changed their barriers by about 20% of their mean, and lowered 5 by over 0.1 eV. In a small cell, VASP's HSE06 repeated 172 sums of the two relaxation energies to 0.3% of their mean in the wider gaps, and to 0.5% in the narrower. In one more it ended in another electronic state, and was 55% higher. A barrier that rests on an extended curve is rough. Searching 61 defects again, with three times the random moves, found a lower state at 7 of their 183 stable charges (4%).", "definitions": "Q is the mass-weighted distance along the straight line from the higher charge's minimum (x = 0) to the lower's (x = 1). A charge's relaxation energy is its energy at the other's structure above its own minimum. Its phonon energy is from the cell's curvature along Q about that minimum, and its Huang–Rhys factor counts the phonons in its relaxation. A barrier on the curves is the least classical energy at which the two states meet, with the carrier at its band's edge. Tunnelling or a crossing off the line can make a real activation energy far lower, and a repulsive centre's field adds to it. Marcus's is (released − λ)²/4λ, for the mean relaxation energy λ, where the two are within twofold. A capture is inverted if it releases more than the final charge's relaxation energy. Light's energies are vertical ones, between the level and that band's edge. They're given where they lie in the gap and both charges keep the carrier on the defect, and don't show that it glows. A width is at half height, for a Gaussian. It takes one vibration along the line for all those in the cell, and so is narrower than they would give wherever soft and stiff ones both take part. A cross-section is for direct capture by many phonons alone, into one final structure, and is the coefficient over √(3kT/m), with the density-of-states mass. It leaves out capture through excited or hydrogen-like states, other vibrations, Auger capture and light, so a real one can be far larger. The carrier is taken to be in its band, though many oxides trap holes by themselves. A host's atom between the sites, with an empty site beside it, has sometimes just swung aside by about 1 Å, with its bonds whole. A small v is a vacancy.", "notes_with_values_in_HSE06_unless_they_name_another_method": ["Some of these results are doubtful; see the notes after them."], "band_gap_eV": {"HSE06": 3.21, "DD-r²SCAN": 3.69, "HISS": 4.06, "r²SCAN": 2.36}, "level_above_valence_band_eV": {"HSE06": 0.96, "DD-r²SCAN": 1.19, "HISS": 1.19, "r²SCAN": 0.53}, "distance_between_the_minima_u½Å": {"HSE06": 2.75, "DD-r²SCAN": 2.76, "HISS": 2.97, "r²SCAN": 2.55}, "longest_move_of_an_atom_Å": {"HSE06": 0.32, "DD-r²SCAN": 0.32, "HISS": 0.34, "r²SCAN": 0.29}, "part_of_each_relaxation_energy_from_ions_beyond_the_cell_eV": 0.14, "states": [{"charge": 1, "net_spin_μB": 1, "structure_in_HSE06": "One N lies between the sites, with 1 N at 1.21 Å and 2 Ga at 2.16 to 2.25 Å. One N lies 0.82 Å from a 4-fold site of N, with 2 N at 1.21 to 1.35 Å and 1 Ga at 1.93 Å. Those two atoms are 1.21 Å apart. Of the host's other atoms, these have drawn apart: Ga–N from 1.95 to 3.10 Å.", "relaxation_energy_eV": {"HSE06": 0.79, "DD-r²SCAN": 0.81, "HISS": 0.9, "r²SCAN": 0.64}, "phonon_energy_meV": {"HSE06": 29, "DD-r²SCAN": 29, "HISS": 29, "r²SCAN": 27}, "Huang_Rhys_factor": {"HSE06": 24.0, "DD-r²SCAN": 25.0, "HISS": 28.0, "r²SCAN": 20.0}}, {"charge": 0, "net_spin_μB": 0, "structure_in_HSE06": "One N lies between the sites, with 1 N at 1.22 Å and 2 Ga at 1.94 to 2.04 Å. One N lies 0.79 Å from a 4-fold site of N, with 2 N at 1.22 to 1.34 Å and 1 Ga at 1.89 Å. Those two atoms are 1.22 Å apart. Of the host's other atoms, these have drawn apart: Ga–N from 1.95 to 3.01 Å.", "relaxation_energy_eV": {"HSE06": 1.09, "DD-r²SCAN": 1.12, "HISS": 1.21, "r²SCAN": 0.96}, "phonon_energy_meV": {"HSE06": 38, "DD-r²SCAN": 38, "HISS": 39, "r²SCAN": 37}, "Huang_Rhys_factor": {"HSE06": 27.0, "DD-r²SCAN": 27.0, "HISS": 29.0, "r²SCAN": 24.0}}], "electron_capture": {"reaction": "N_i–N_i(+1) + e⁻ → N_i–N_i(0)", "centre": "attractive", "energy_released_eV": {"HSE06": 2.26, "DD-r²SCAN": 2.5, "HISS": 2.86, "r²SCAN": 1.83}, "Marcus's_barrier_eV": {"HSE06": 0.46, "DD-r²SCAN": 0.61, "HISS": 0.78, "r²SCAN": 0.34}, "emitted_light_eV": {"HSE06": 1.17, "DD-r²SCAN": 1.38, "HISS": 1.65, "r²SCAN": 0.87}, "its_width_at_0_K_eV": {"HSE06": 0.47, "DD-r²SCAN": 0.47, "HISS": 0.47, "r²SCAN": 0.46}, "absorbed_light_that_frees_the_carrier_eV": {"HSE06": 3.05, "DD-r²SCAN": 3.31, "HISS": 3.76}, "doubts_on_the_cross_section": "An attractive centre often captures much faster through its hydrogen-like states.", "direct_multiphonon_cross_section_at_300_K_cm²": {"HSE06": 1.9e-18, "DD-r²SCAN": 6.4e-20, "HISS": 2.3e-22, "r²SCAN": 8.3e-17}, "its_range_among_the_hybrids_in_decades": 3.9, "in_HSE06": {"coupling_eV_per_u½Å": 0.017, "coupling_taken_at": "N_i–N_i(0)", "Sommerfeld_factor_at_300_K": 7.4, "coefficient_at_300_K_cm³_per_s": 4.8e-11, "cross_section_cm²": {"150 K": 4.7e-19, "450 K": 7.1e-18}, "its_activation_energy_near_300_K_eV": 0.08}}, "hole_capture": {"reaction": "N_i–N_i(0) + h⁺ → N_i–N_i(+1)", "centre": "neutral", "energy_released_eV": {"HSE06": 0.96, "DD-r²SCAN": 1.19, "HISS": 1.19, "r²SCAN": 0.53}, "barrier_rests_on_an_extended_curve_in": "HSE06, DD-r²SCAN and HISS", "barrier_on_the_curves_eV": {"HSE06": 0.02, "DD-r²SCAN": 0.08, "HISS": 0.05, "r²SCAN": 0.01}, "Marcus's_barrier_eV": {"HSE06": 0.0, "DD-r²SCAN": 0.01, "HISS": 0.0, "r²SCAN": 0.02}, "emitted_light_eV": {"HSE06": 0.16, "DD-r²SCAN": 0.38, "HISS": 0.29}, "absorbed_light_that_frees_the_carrier_eV": {"HSE06": 2.04, "DD-r²SCAN": 2.31, "HISS": 2.4, "r²SCAN": 1.49}, "direct_multiphonon_cross_section_at_300_K_cm²": {"HSE06": 7.7e-16, "DD-r²SCAN": 1.8e-16, "HISS": 4.3e-16, "r²SCAN": 8.6e-16}, "its_range_among_the_hybrids_in_decades": 0.6, "in_HSE06": {"coupling_eV_per_u½Å": 0.0063, "coupling_taken_at": "N_i–N_i(+1)", "Sommerfeld_factor_at_300_K": 1.0, "coefficient_at_300_K_cm³_per_s": 7.7e-09, "cross_section_cm²": {"150 K": 1e-15, "450 K": 6.3e-16}, "its_activation_energy_near_300_K_eV": -0.01}}, "agreement_between_methods": {"the_level_lies": {"in the gap's lower half": "HSE06, DD-r²SCAN, HISS and r²SCAN"}, "the_lower_barrier_on_the_curves_is": {"the hole's": "HSE06, DD-r²SCAN, HISS and r²SCAN"}, "the_electron's_capture_is": {"inverted": "HSE06, DD-r²SCAN, HISS and r²SCAN"}, "the_hole's_capture_is": {"inverted": "HSE06, DD-r²SCAN and HISS", "not inverted": "r²SCAN"}, "range_of_λ_among_the_hybrids_as_percent_of_its_mean": 12}, "atoms_in_HSE06": {"orbital_that_takes_the_carrier": "By Löwdin's projections at x = 0.5 and one k-point, which can make like atoms differ, it has 49% on N1 (mostly p), 14% on N4 (mostly p), 6% on N7 (mostly p) and 6% on N3 (mostly p), and 3% on the half of the atoms that is furthest from the defect.", "bonds_and_near_distances_that_change_most_Å_from_+1_to_0": ["Ga3–N1 2.255 → 1.940", "Ga3–N3 2.184 → 2.465", "N1–N4 2.19 → 2.47", "Ga2–N1 2.162 → 2.044", "Ga4–N3 2.073 → 1.959", "Ga2–N8 1.931 → 1.990", "N3–Ga6 1.922 → 1.868"], "columns": "atom | place at x = 0, in Å from the defect's middle | move to x = 1, in Å | moments at x = 0 and 1, in μB | Bader charges likewise", "nearest_atoms": ["N1 | 0.34 0.30 -0.40 | -0.16 -0.12 -0.24 | 0.54 0.00 | -0.33 -0.64", "N2 | -0.34 -0.30 0.40 | -0.03 -0.01 -0.07 | 0.03 0.00 | -0.32 -0.34", "N3 | -1.65 -0.04 0.26 | -0.02 0.02 0.18 | 0.04 0.00 | -0.96 -1.03", "Ga1 | 0.90 -1.49 1.29 | -0.03 0.07 -0.03 | 0.02 0.00 | 1.68 1.67", "Ga2 | 2.05 -0.30 -1.57 | -0.07 0.01 0.09 | 0.01 0.00 | 1.73 1.75", "N4 | 2.25 -0.34 0.48 | 0.04 -0.01 0.04 | 0.17 0.00 | -1.57 -1.67", "Ga3 | -1.27 -0.22 -1.89 | 0.08 0.06 -0.09 | 0.01 0.00 | 1.71 1.71", "N5 | 0.41 2.51 0.44 | -0.01 -0.04 -0.01 | 0.01 0.00 | -1.63 -1.65", "N6 | 0.40 -1.22 -2.26 | 0.04 -0.07 -0.11 | 0.01 0.00 | -1.63 -1.63", "Ga4 | -1.29 1.82 1.09 | 0.00 -0.05 0.02 | 0.00 0.00 | 1.69 1.69", "Ga5 | 0.43 2.46 -1.55 | -0.02 -0.03 -0.01 | 0.01 0.00 | 1.72 1.72", "N7 | -1.19 1.64 -2.28 | -0.03 0.07 -0.09 | 0.04 0.00 | -1.66 -1.69", "Ga6 | -2.92 -1.24 1.08 | 0.00 -0.01 0.04 | 0.01 0.00 | 1.70 1.69", "N8 | 3.63 -1.22 -2.19 | -0.03 0.02 0.02 | 0.00 0.00 | -1.68 -1.68"]}, "curves_in_HSE06": {"columns": "x | Q in u½Å | the cell's energy in eV above its own minimum, of N_i–N_i(+1) | of N_i–N_i(0). Brackets mark a point that the curve leaves out, as one charge's electrons are changing their state there or before it, and a dash one that wasn't obtained.", "points": ["-1.55 | -4.26 | 2.584 | (5.203)", "-1.18 | -3.25 | 1.423 | (3.926)", "-0.83 | -2.27 | 0.637 | 2.816", "-0.45 | -1.24 | 0.170 | 1.836", "0.00 | 0.00 | 0.000 | 0.943", "0.25 | 0.69 | 0.045 | 0.564", "0.50 | 1.37 | 0.170 | 0.270", "0.75 | 2.06 | 0.371 | 0.073", "1.00 | 2.75 | 0.648 | 0.000", "1.35 | 3.72 | (1.171) | 0.181", "1.63 | 4.48 | (1.702) | 0.635", "1.90 | 5.22 | – | 1.436", "2.16 | 5.94 | – | 2.639"]}, "host_crystal": {"primitive_cell_Å": ["3.1839 0.0000 0.0000", "-1.5920 2.7574 0.0000", "0.0000 0.0000 5.1846"], "supercell_matrix": [[3, -1, 1], [-2, -3, 2], [1, -2, -2]], "nearest_image_Å": 12.6, "means_over_directions_in_r²SCAN": {"optical_permittivity": 5.43, "static_permittivity": 9.95, "mean_longitudinal_optical_phonon_meV": 91}, "masses_of_one_band_and_valley_in_HSE06": {"electron": {"density_of_states": 0.2, "harmonic_mean": 0.2}, "hole": {"density_of_states": 1.4, "harmonic_mean": 0.51}}}, "notes_on_the_results": {"notes_with_values_in_HSE06_unless_they_name_another_method": ["This N_i–N_i(+1) lies 1.37 eV above the lowest that was found at that charge, and so is metastable. The level between the two charges' lowest states is at 2.33 eV from the valence band's edge."]}, "run_times": ["HSE06 relaxation and search for lower electronic states in our DFT code, 4 runs (158 atoms): 23 to 33 s each on one H100.", "HSE06 in our DFT code: both charges' relaxations, the points of both curves, and the searches for lower electronic states (158 atoms): 179 s on one H100.", "HSE06 relaxation of the perfect supercell, and band edges in the primitive cell, in our DFT code (156 atoms): 19 s on one H200.", "HSE06 electron–phonon couplings with the band edges in our DFT code (158 atoms): 126 s on one H100.", "DD-r²SCAN in our DFT code: both charges' relaxations, the points of both curves, and the searches for lower electronic states (158 atoms): 199 s on one H100.", "DD-r²SCAN relaxation of the perfect supercell, and band edges in the primitive cell, in our DFT code (156 atoms): 17 s on one H200.", "HISS in our DFT code: both charges' relaxations, the points of both curves, and the searches for lower electronic states (158 atoms): 220 s on one H100.", "HISS relaxation of the perfect supercell, and band edges in the primitive cell, in our DFT code (156 atoms): 28 s on one H200.", "r²SCAN in our DFT code: both charges' relaxations, the points of both curves, and the searches for lower electronic states (158 atoms): 859 s on 32 vCPUs (Intel Xeon 6975P-C).", "r²SCAN relaxation of the perfect supercell, and band edges in the primitive cell, in our DFT code (156 atoms): 12 s on one H200."]}